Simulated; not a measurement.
{"material": "amorphous Si₄₀Te₆₀", "nominal_atomic_percent": {"Si": 40.0, "Te": 60.0}, "how_its_cells_were_made": "A learned potential (a NEP) cooled 6 melts of about 100 atoms (starting temperature 1200 K) at 0.7 K/ps, under 0.3 GPa, and another, PET-MAD, annealed them. VASP, in r²SCAN+rVV10 without spin, then relaxed each glass's atoms and volume at 0 K. The melts were cooled under a load, which was chosen to bring six trial glasses near their measured densities. So fast a quench leaves more disorder than a real glass has, and the composition may really crystallise or unmix.", "cell": "Number 3 of 6. One cell's values scatter about the glass's.", "atoms_in_the_cell": {"Si": 40, "Te": 60}, "structure": {"method": "A learned potential's quench, last relaxed in r²SCAN+rVV10 by our DFT code.", "cubic_cell_side_angstrom": 15.015, "positions_angstrom": {"Si": [[13.94, 8.68, 0.32], [12.27, 8.31, 8.97], [5.72, 3.51, 2.01], [9.18, 0.85, 12.96], [2.72, 0.1, 8.84], [2.37, 5.85, 9.75], [2.08, 5.64, 7.46], [8.77, 9.59, 13.04], [6.13, 10.84, 6.26], [14.67, 13.11, 1.64], [4.33, 0.18, 7.12], [9.63, 11.16, 8.09], [0.7, 13.89, 8.84], [7.27, 1.36, 6.61], [10.55, 6.74, 9.15], [6.81, 8.86, 7.23], [14.01, 6.76, 8.44], [1.8, 2.25, 9.31], [3.89, 7.58, 10.24], [12.55, 14.39, 13.68], [0.41, 11.69, 6.06], [2.7, 12.01, 5.59], [10.17, 3.66, 6.14], [0.13, 14.61, 11.01], [14.1, 13.49, 5.4], [5.29, 7.4, 8.28], [8.53, 7.45, 10.02], [14.6, 5.44, 0.47], [10.43, 3.86, 2.36], [6.4, 10.94, 0.62], [8.16, 9.57, 9.02], [2.42, 3.72, 1.46], [9.01, 3.2, 4.12], [5.48, 10.5, 4.04], [7.31, 3.02, 0.34], [12.64, 4.92, 7.86], [12.52, 12.18, 2.0], [4.77, 9.07, 12.94], [6.64, 10.4, 12.44], [13.67, 4.24, 2.24]], "Te": [[3.77, 14.2, 4.89], [4.16, 14.44, 10.78], [8.99, 7.15, 12.49], [1.15, 3.85, 14.29], [8.34, 0.69, 0.39], [14.83, 10.54, 13.86], [6.19, 12.55, 13.7], [13.14, 13.21, 11.52], [3.91, 1.71, 1.85], [0.43, 11.41, 8.62], [11.43, 4.57, 10.12], [9.9, 13.54, 9.06], [1.23, 3.28, 7.06], [8.65, 13.63, 11.68], [14.64, 2.06, 10.65], [12.71, 9.04, 11.34], [11.78, 10.05, 7.17], [6.88, 4.55, 4.04], [0.35, 14.62, 3.51], [4.39, 9.36, 0.41], [9.0, 2.54, 8.04], [5.01, 2.49, 6.34], [6.29, 12.44, 2.61], [6.99, 5.68, 9.06], [2.91, 9.68, 11.3], [12.65, 3.1, 6.11], [0.63, 7.39, 1.72], [6.55, 14.46, 8.09], [8.08, 2.79, 11.72], [8.47, 0.75, 4.4], [3.49, 3.71, 10.48], [9.14, 4.78, 0.39], [14.66, 14.98, 14.9], [6.45, 11.09, 10.06], [10.59, 10.83, 11.73], [0.5, 7.4, 6.58], [4.17, 6.38, 6.26], [11.8, 13.03, 4.33], [11.87, 5.84, 3.08], [6.35, 8.26, 3.28], [2.02, 14.26, 12.68], [10.69, 6.19, 6.63], [8.44, 11.89, 5.91], [14.56, 10.02, 4.53], [8.16, 7.85, 5.34], [3.0, 10.16, 3.91], [0.06, 6.22, 10.69], [4.04, 11.36, 7.64], [5.1, 6.69, 12.28], [5.87, 3.01, 13.3], [4.23, 5.5, 1.47], [12.96, 6.69, 14.06], [10.99, 13.02, 0.12], [13.99, 0.07, 7.39], [11.57, 1.63, 12.99], [12.16, 9.64, 1.87], [0.84, 3.83, 3.48], [1.37, 11.38, 0.98], [12.26, 2.14, 2.04], [8.66, 9.75, 0.54]]}}, "density": {"method": "The volume that VASP's r²SCAN+rVV10 gave after the learned potential's quench.", "known_error": "It was about 4% under the measured density in 32 chalcogenide glasses and films.", "g_per_cm3": 4.31}, "thermal_conductivity": {"method": "Calculated by the harmonic theory of Allen and Feldman, in r²SCAN+rVV10 without spin, by our plane-wave PAW DFT code. That relaxed the cell's atoms again at its volume, to 0.003 eV/Å, and found its force constants by perturbation theory, at 300 eV and Γ. They were interpolated to 4×4×4 wavevectors, with the long-ranged forces of the Born charges. A mode's diffusivity sums its couplings to the others by the heat flux, and we gave that sum's delta function a Gaussian's standard deviation of 0.38 meV, which is four spacings of the lower half of the modes. The modes have Bose–Einstein statistics, and the structure is frozen at every temperature. Anharmonicity, the long free paths of sound waves, any electrons' heat and a film's interfaces are left out.", "known_error": "It usually reads low, and it failed its check on changes. For about 35 chalcogenide glasses and films at room temperature, it gave a median of about 0.75 of the measured value, and 0.6 to 1.15 for eight in ten. Most bulk selenides read about 0.7, as did Ge₂Sb₂Te₅, the best-measured film, while one laboratory's films and two Te-rich glasses mostly read high. It followed the changes among bulk Ge–Ga–Se glasses, but among like tellurides it did worse than assuming none. Other temperatures are unchecked, and many such glasses soften or crystallise below 600 K.", "at_300_k_w_per_m_k": 0.127, "along_x_y_and_z_at_300_k_w_per_m_k": [0.152, 0.111, 0.119], "by_temperature_w_per_m_k": {"100 K": 0.112, "150 K": 0.119, "200 K": 0.123, "250 K": 0.126, "300 K": 0.127, "400 K": 0.129, "500 K": 0.13, "600 K": 0.13}}, "dielectric_response": {"method": "Perturbation theory in r²SCAN+rVV10 by our DFT code, on one shifted k-point, with the ions' part from the harmonic modes at Γ. One soft mode can dominate that part in a cell.", "known_error": "These weren't checked against measurements, and defect levels in a quenched cell's gap can inflate them. In 99 chalcogenide cells the electronic constant was a median 6% above that of a method in VASP, and the static one 9%. In this cell, the program warned that the k-points may be too few for this response.", "electronic_dielectric_constant": 9.24, "static_dielectric_constant": 11.4, "mean_born_charges_e": {"Si": 1.36, "Te": -0.91}}, "run_times": ["r²SCAN+rVV10 relaxation, perturbation theory with a field and Allen–Feldman sums in our DFT code (100 atoms): 989 s on 16 vCPUs (AMD EPYC)."]}